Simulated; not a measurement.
{"formula": "CuAlGeSe4", "space_group": "I-4", "property": "infrared spectrum", "method": {"name": "r²SCAN, from the harmonic vibrations at Γ and the Born charges", "program": "dft", "known_error": "In our tests of r²SCAN on 200 measured infrared and Raman lines of 41 crystals, half of the frequencies were within 1.6% and nine in ten within 7%, soft ones worst, but no intensity was compared with a measurement."}, "notes": ["By symmetry, the optical modes are 3A, seen in Raman spectra alone; and 5B + 5E, seen in both Raman and infrared spectra.", "Only a few kinds of bond are examined in naming a mode's motion, so it may also stretch others.", "The lines are at their harmonic, transverse frequencies. Stability away from Γ wasn't calculated. Intensities are areas, averaged over directions and for a mole of the formula as it's written. A relative one has the largest as 100, and is null where symmetry forbids the line. Brackets give the direction of the field that is absorbed. Only the main shares of the kinetic energy are given.", "The remaining notes are on the crystal's structure and ground state.", "r²SCAN puts Cu's and Ag's filled d levels too high, so such a compound's gap is typically 0.6 to 1.1 eV too narrow, and can close."], "structure": {"cell": {"a": 5.526, "c": 10.735}, "sites": [["Cu", "2a", 0, 0, 0], ["Al", "2c", 0, 0.5, 0.25], ["Ge", "2b", 0, 0, 0.5], ["Se", "8g", 0.2359, 0.2582, 0.6312]], "relaxed_in": "r²SCAN", "starting_structure": "a calculated one from the Materials Project"}, "values": {"infrared_active_lines": 10, "strongest_line_cm-1": 360, "its_intensity_km_per_mol": 504, "total_intensity_km_per_mol": 1505, "highest_polar_longitudinal_frequency_cm-1": 374, "lines": [{"frequency_cm-1": 76, "symmetry": "E (⊥ c)", "relative_intensity": 0, "raman_active": true, "kinetic_energy": "Se 61%, Cu 34%"}, {"frequency_cm-1": 90, "symmetry": "B (∥ c)", "relative_intensity": 2, "raman_active": true, "kinetic_energy": "Cu 47%, Se 31%, Ge 20%"}, {"frequency_cm-1": 116, "symmetry": "E (⊥ c)", "relative_intensity": 1, "raman_active": true, "kinetic_energy": "Se 61%, Ge 23%"}, {"frequency_cm-1": 141, "symmetry": "A", "relative_intensity": null, "raman_active": true, "kinetic_energy": "Se 100%"}, {"frequency_cm-1": 144, "symmetry": "B (∥ c)", "relative_intensity": 4, "raman_active": true, "kinetic_energy": "Se 82%"}, {"frequency_cm-1": 169, "symmetry": "E (⊥ c)", "relative_intensity": 7, "raman_active": true, "kinetic_energy": "Se 53%, Cu 45%"}, {"frequency_cm-1": 176, "symmetry": "B (∥ c)", "relative_intensity": 8, "raman_active": true, "kinetic_energy": "Se 61%, Cu 32%"}, {"frequency_cm-1": 182, "symmetry": "A", "relative_intensity": null, "raman_active": true, "kinetic_energy": "Se 100%"}, {"frequency_cm-1": 209, "symmetry": "A", "relative_intensity": null, "raman_active": true, "kinetic_energy": "Se 100%"}, {"frequency_cm-1": 257, "symmetry": "E (⊥ c)", "relative_intensity": 68, "raman_active": true, "kinetic_energy": "Ge 57%, Se 42%", "motion": "stretches Ge–Se"}, {"frequency_cm-1": 269, "symmetry": "B (∥ c)", "relative_intensity": 51, "raman_active": true, "kinetic_energy": "Ge 53%, Se 45%", "motion": "stretches Ge–Se"}, {"frequency_cm-1": 325, "symmetry": "B (∥ c)", "relative_intensity": 57, "raman_active": true, "kinetic_energy": "Al 78%, Se 15%", "motion": "stretches Al–Se"}, {"frequency_cm-1": 360, "symmetry": "E (⊥ c)", "relative_intensity": 100, "raman_active": true, "kinetic_energy": "Al 81%, Se 17%", "motion": "stretches Al–Se"}]}, "ground_state": {"method": "r²SCAN", "program": "dft", "energy_above_hull_meV_per_atom": 0, "magnetic_order": "none"}, "notes_on_the_results": {"notes": ["The Born charges, as means over directions and each element's atoms, are 0.72 for Cu, 2.59 for Al, 2.76 for Ge and −1.52 for Se. A line's dipole needn't follow from the mean Born charges, since their principal values run from −2.32 to −0.83 for Se."]}, "run_times": {"this_property": ["r²SCAN DFPT Γ-point phonons, permittivity and Born charges with their ground state (7 atoms, 128 k-points, further k-points of its own for the field's response): 84 s on 4 vCPUs (AMD EPYC 9R45)."]}}